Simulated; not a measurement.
{"formula": "HgCdCl4", "space_group": "C2/m", "property": "orbital make-up of the electronic states", "method": {"name": "r²SCAN+rVV10, with Löwdin's projections of the states", "program": "our DFT code", "known_error": "In our tests on 61 crystals, our DFT code and VASP agreed within 0.05 eV on a centre and 1 point on a share nine times in ten, but another choice of orbitals often changes a share by 10 to 60% of itself, and typically moves a centre by 0.1 eV, or by 0.3 for an early metal's d and 0.7 for a metal's p."}, "notes": ["Our DFT code projects the states on free atoms' orbitals, made orthogonal by Löwdin's method, and our own script averages over energy, so counts and shares are approximate.", "A shell's centre is the mean energy of the middle 80% of its filled states, over all its element's atoms, and its marks are the means around their 10% and 90% points. Its count includes its share of the bonds, so a formally empty shell has one too.", "In our tests against measurement (in arXiv:1505.05245 and arXiv:2007.11150), r²SCAN put the d states of Zn and Cd 1.6 to 3.2 eV too high.", "Energies are from the valence-band top, and states are counted down to −17 eV. A shell may have gaps between its marks, so its centre is a mean and needn't be a level. Weight in a distant band can pull a mark far out, and the centre too.", "The shares of the highest filled and the lowest empty state are means over any states that are degenerate with them. Those within 0.3 eV can differ, since a flatter band nearby can outweigh that state.", "These states are calculated without spin–orbit coupling, which would split Hg 5d.", "The remaining notes are on the crystal's structure and ground state.", "The gap of a halide in r²SCAN+rVV10 is typically 25 to 35% too narrow, by our tests."], "caution": "Some of these results are doubtful; see the notes after them.", "structure": {"cell": {"a": 13.402, "b": 3.858, "c": 6.7, "beta": 119.94}, "sites": [["Hg", "2a", 0, 0, 0], ["Cd", "2d", 0, 0.5, 0.5], ["Cl", "4i", 0.1246, 0, 0.4635], ["Cl", "4i", 0.3746, 0, 0.0464]], "relaxed_in": "r²SCAN+rVV10", "starting_structure": "a calculated one from the Alexandria database"}, "values": {"filled_shells": {"Hg 5d": {"electrons_per_atom": 10.0, "centre_eV": -5.09, "lower_mark_eV": -5.5, "upper_mark_eV": -3.1}, "Cd 4d": {"electrons_per_atom": 10.0, "centre_eV": -6.72, "lower_mark_eV": -6.9, "upper_mark_eV": -6.1}, "Cl 3p": {"electrons_per_atom": 5.6, "centre_eV": -1.7, "lower_mark_eV": -4.0, "upper_mark_eV": -0.3}}, "shares_within_0.3_eV_of_the_valence_band_top_percent": {"Cl 3p": 87, "Hg 5d": 12, "the rest": 1}, "shares_within_0.3_eV_of_the_conduction_band_bottom_percent": {"Cl 3p": 30, "the rest": 70}, "shares_of_the_highest_filled_state_percent": {"Cl 3p": 86, "Hg 5d": 14}, "shares_of_the_lowest_empty_state_percent": {"Cl 3p": 27, "the rest": 73}}, "ground_state": {"method": "r²SCAN+rVV10", "program": "our DFT code", "energy_above_hull_meV_per_atom": 16, "magnetic_order": "none"}, "notes_on_the_results": {"notes": ["The rest of the states lies in shells that aren't named, such as most elements' outer s, or in no orbital, as between the atoms. At the conduction-band bottom it is so large that the named shells are a poor description. Most metals' empty p shells aren't projected on, so their neighbours' counts and shares take in part of that weight.", "The remaining notes are on the crystal's structure and ground state.", "The crystal's relaxation began in space group P2_1/c with 12 atoms in the primitive cell, and ended within 0.03 Å of the higher symmetry of space group C2/m."]}, "run_times": {"this_property": ["Our DFT code, r²SCAN+rVV10 single point with density of states (6 atoms, 245 k-points, 2,250-point k-mesh for the density of states): 34 s on 16 vCPUs (Intel Xeon)."]}}